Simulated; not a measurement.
{"material": "amorphous Cu₅₆Ca₃₂B₁₂", "family": "amorphous metals", "design": {"base": "Cu", "second": "Ca", "second_percent": 32, "third": "B", "third_percent": 12, "fourth": null, "fourth_percent": 0}, "nominal_atomic_percent": {"B": 12.0, "Ca": 32.0, "Cu": 56.0}, "method": "One cell of this glass, which learned potentials quenched from the melt and DFT then relaxed. One cell's values scatter about the glass's. So fast a quench leaves more disorder than a real glass has, and the composition may really crystallise or unmix. VASP then calculated the cells in r²SCAN at one k-point, without spin. A cell counts as relaxed if no force is over 0.15 eV/Å. A learned potential proposes how the ions follow a strain, and directions in which it slides are pinned. That can leave one cell's modulus a fifth too high. The moduli are Voigt's averages, an upper bound. Neighbours are counted within the mean of their solid-angle shells (but within 0.4 Å of the sum of their covalent radii for a pair of B or P with B, Si, P or Ge), and their means are over the atoms. The mean bond length averages each kind of bond's median. The formation energy is from the elements' crystals and molecules, whose runs had their own cutoff and k-meshes, with no correction.", "check_against_measurements": {"summary": "Against measurements on amorphous metals, this method's mean error, and its root-mean-square error in a change, were: density 3% high and 9% (31 cases); Young's modulus 9% low and 17% (58 cases, and 2 with no value). Over amorphous materials of all sorts, they were 1% high and 2% for 50 bond lengths, and 1% high and 13% for 53 coordination numbers. No formation energy or thermal conductivity was compared. Magnetisations were compared almost only for alloys rich in Fe, Co and Ni. The spins start parallel, so a dilute alloy can keep a moment here and really be no ferromagnet, as Co₄₅Y₅₅ did, with 0.12 T.", "properties": {"density": {"bar": "missed, with an error in a change of 9%, against a bar of 5.5% and 80% for predicting no change", "least_change_taken_as_resolved": "10%"}, "Young's modulus": {"bar": "missed, with an error in a change of 17% (20% among films), against a bar of 11% and 81% for predicting no change", "least_change_taken_as_resolved": "22%"}}}, "caution": "Some of these results are doubtful; see the notes after them.", "atoms_in_the_cell": {"B": 12, "Ca": 32, "Cu": 56}, "density_g_per_cm3": 4.498, "mean_coordination": 11.0, "mean_bond_length_angstrom": 2.892, "formation_energy_ev_per_atom": -0.002, "failures": ["It gave no elastic constants. They came out unstable, which this method's noise can cause."], "structure_from_the_learned_potential": {"cubic_cell_side_angstrom": 12.229, "positions_angstrom": {"B": [[5.669, 7.003, 7.328], [8.559, 9.262, 8.318], [6.689, 0.096, 7.555], [11.916, 8.915, 2.758], [1.017, 9.291, 3.649], [6.336, 8.68, 3.334], [7.286, 10.205, 0.424], [8.071, 8.994, 11.958], [6.323, 7.075, 3.003], [9.951, 5.677, 2.304], [11.196, 5.234, 1.4], [5.945, 5.489, 3.144]], "Ca": [[11.057, 10.177, 8.383], [6.17, 8.72, 10.117], [9.111, 8.194, 3.521], [9.583, 6.516, 8.356], [0.469, 6.143, 3.607], [11.761, 3.157, 10.345], [9.618, 1.298, 7.614], [0.591, 6.377, 11.765], [6.124, 2.287, 11.802], [5.738, 10.585, 5.153], [6.939, 2.202, 5.518], [3.447, 6.831, 9.589], [9.15, 6.562, 11.946], [4.479, 0.263, 9.426], [4.98, 3.954, 8.158], [5.234, 0.781, 2.654], [3.195, 3.725, 2.32], [12.024, 4.306, 6.659], [2.243, 1.987, 7.452], [3.69, 7.147, 3.718], [1.592, 12.135, 2.257], [5.665, 5.763, 0.407], [7.461, 5.718, 5.685], [1.25, 11.781, 10.906], [7.963, 11.562, 10.219], [9.017, 11.586, 4.454], [10.481, 10.116, 0.366], [0.489, 11.83, 5.555], [9.141, 3.514, 0.837], [11.306, 2.601, 3.427], [1.517, 8.298, 6.619], [4.291, 9.509, 1.585]], "Cu": [[9.458, 9.047, 6.394], [10.065, 5.405, 4.399], [9.374, 3.728, 6.028], [9.074, 8.832, 10.201], [7.554, 4.514, 10.356], [8.036, 1.636, 2.628], [6.431, 3.601, 2.636], [6.691, 6.108, 8.802], [7.833, 12.066, 1.139], [3.443, 9.733, 8.953], [0.476, 6.44, 8.853], [2.599, 4.472, 5.241], [2.936, 6.687, 0.835], [10.846, 7.125, 5.86], [10.141, 0.357, 2.027], [7.115, 8.43, 7.228], [9.405, 1.021, 12.089], [6.912, 1.779, 8.638], [2.649, 10.118, 4.417], [2.38, 8.732, 11.746], [1.766, 2.253, 4.55], [4.916, 0.689, 6.687], [8.038, 10.904, 7.281], [8.602, 3.677, 3.725], [8.708, 2.405, 10.204], [3.865, 10.492, 11.213], [4.07, 2.437, 5.203], [1.25, 8.877, 9.6], [11.213, 7.353, 1.716], [2.76, 4.517, 11.778], [6.913, 10.397, 2.514], [11.461, 9.205, 4.893], [7.938, 5.75, 2.521], [3.07, 2.52, 10.493], [3.269, 0.225, 4.845], [3.398, 10.859, 6.708], [11.321, 8.004, 10.158], [10.727, 0.52, 10.277], [5.727, 11.502, 0.062], [1.959, 4.392, 9.436], [4.971, 4.527, 4.595], [1.438, 8.439, 1.75], [2.182, 5.473, 7.36], [1.818, 2.151, 0.24], [4.182, 6.131, 6.314], [1.581, 11.065, 8.2], [3.685, 0.612, 0.013], [0.017, 0.627, 8.457], [0.262, 3.815, 0.921], [5.641, 10.533, 7.908], [4.463, 8.574, 7.048], [7.137, 8.225, 1.37], [11.742, 1.39, 0.49], [8.136, 3.856, 8.124], [5.918, 7.811, 5.151], [11.393, 10.862, 3.076]]}}, "structure_relaxed_by_dft": {"cubic_cell_side_angstrom": 12.243, "positions_angstrom": {"B": [[5.658, 7.031, 7.256], [8.599, 9.244, 8.36], [6.673, 0.088, 7.505], [11.945, 8.948, 2.714], [1.016, 9.183, 3.697], [6.366, 8.752, 3.316], [7.185, 10.21, 0.373], [8.125, 9.058, 11.994], [6.358, 7.147, 3.016], [9.983, 5.723, 2.312], [11.197, 5.204, 1.418], [5.966, 5.574, 3.199]], "Ca": [[11.105, 10.141, 8.429], [6.234, 8.709, 10.179], [9.17, 8.258, 3.458], [9.677, 6.589, 8.435], [0.439, 6.11, 3.632], [11.678, 3.037, 10.405], [9.602, 1.289, 7.742], [0.758, 6.084, 11.832], [6.047, 2.409, 11.782], [5.741, 10.62, 5.123], [6.908, 2.218, 5.553], [3.487, 6.923, 9.516], [9.23, 6.584, 11.995], [4.457, 0.303, 9.433], [4.99, 4.037, 8.276], [5.15, 0.827, 2.642], [3.104, 3.819, 2.157], [11.947, 4.357, 6.745], [2.187, 2.048, 7.439], [3.679, 7.167, 3.641], [1.579, 12.021, 2.256], [5.829, 5.846, 0.453], [7.524, 5.75, 5.708], [1.263, 11.746, 10.901], [7.96, 11.554, 10.24], [9.063, 11.645, 4.619], [10.574, 10.135, 0.381], [0.473, 11.813, 5.595], [9.097, 3.517, 0.913], [11.273, 2.479, 3.551], [1.529, 8.266, 6.573], [4.374, 9.558, 1.532]], "Cu": [[9.466, 9.062, 6.427], [10.03, 5.38, 4.374], [9.369, 3.672, 6.06], [9.171, 8.851, 10.252], [7.555, 4.661, 10.378], [7.963, 1.563, 2.737], [6.409, 3.644, 2.711], [6.804, 6.178, 8.682], [7.776, 12.147, 1.059], [3.495, 9.785, 8.912], [0.539, 6.453, 8.929], [2.562, 4.501, 5.181], [3.115, 6.787, 0.662], [10.813, 7.11, 5.831], [10.009, 0.328, 2.05], [7.127, 8.438, 7.243], [9.394, 1.067, 12.034], [6.877, 1.782, 8.584], [2.641, 10.103, 4.427], [2.298, 8.763, 11.729], [1.776, 2.25, 4.509], [4.876, 0.693, 6.696], [8.039, 10.885, 7.338], [8.577, 3.61, 3.775], [8.57, 2.478, 10.246], [3.863, 10.463, 11.181], [4.051, 2.457, 5.196], [1.305, 8.907, 9.553], [11.338, 7.345, 1.629], [3.32, 4.687, 11.505], [7.036, 10.496, 2.539], [11.465, 9.188, 4.87], [7.988, 5.776, 2.607], [2.955, 2.518, 10.57], [3.206, 0.23, 4.858], [3.406, 10.871, 6.695], [11.486, 8.023, 10.359], [10.794, 0.338, 10.362], [5.703, 11.573, 12.22], [1.905, 4.392, 9.462], [4.928, 4.558, 4.568], [1.488, 8.399, 1.758], [2.168, 5.425, 7.356], [1.687, 2.024, 0.248], [4.151, 6.158, 6.295], [1.6, 11.066, 8.198], [3.653, 0.615, 12.215], [0.014, 0.589, 8.479], [0.041, 3.588, 1.003], [5.665, 10.546, 7.92], [4.476, 8.61, 7.006], [7.184, 8.31, 1.393], [11.695, 1.182, 0.546], [8.13, 3.91, 8.15], [5.897, 7.806, 5.121], [11.343, 10.88, 3.094]]}}, "notes_on_the_results": {"known_limit": "This method's moduli of metallic glasses are probably too high for r²SCAN, because DFT's stresses are taken along the ions' moves that a learned potential proposes. "}, "run_times": ["melt and quench on the learned potential PET-MAD-S 1.6 (with VASP's single points, to correct its pressure), 6 runs (100 atoms): 4,537 to 5,487 s each on 4 vCPUs (AMD EPYC, Intel Xeon).", "r²SCAN relaxation in VASP, 6 runs (100 atoms): 1,152 to 4,717 s each on 16 vCPUs (AMD EPYC, Intel Xeon).", "r²SCAN elastic constants in VASP, 5 runs (100 atoms): 1,835 to 3,645 s each on 16 vCPUs (AMD EPYC, Intel Xeon).", "r²SCAN elastic constants in VASP, with no result: 2,002 s on 16 vCPUs (Intel Xeon)."]}